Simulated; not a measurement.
{"formula": "W4Mo", "space_group": "I4/m", "property": "relaxed structure and formation energy", "method": {"name": "r²SCAN", "program": "dft", "known_error": "On alloys and other crystals with few anions or none in our tests, it missed measured formation enthalpies by 0.05 eV per atom and volumes by 1.5% on average. Its competing phases and elements may have used one too. Put on one zero, their energies agreed within 0.13 meV per atom in nine of ten, but about one magnetic run in fifty ended in another state."}, "notes": ["A learned potential took the relaxation's first steps, and DFT finished it. No distortion of lower symmetry was looked for, except any that an order of spins or orbitals brings, so the crystal may be unstable against one.", "The values with spin–orbit coupling rest on a further run, with no atom moved. All the others leave it out.", "The hull is built from a list of measured and predicted phases of these elements, in the same method. Most of those were relaxed by a learned potential and then loosely by DFT, which in a few left the potential's cell as it was.", "In our tests the cohesive energies of 22 transition metals missed by 0.4 eV per atom on average, and a compound carries its elements' errors in proportion.", "The states at the Fermi level are averaged over about 0.1 eV.", "The formation energy is relative to bcc W and bcc Mo.", "Our list of phases has no other structure of this formula, so none was compared."], "values": {"formation_energy_eV_per_atom": -0.001, "energy_above_hull_meV_per_atom": 3, "cohesive_energy_eV_per_atom": 7.5, "band_gap_eV": 0.0, "states_at_fermi_level_per_eV_per_atom": 0.41, "unenhanced_sommerfeld_coefficient_mJ_per_K2_per_mol_of_atoms": 0.96, "density_g_per_cm3": 17.41, "volume_Å3_per_atom": 15.85, "magnetic_order": "none", "formation_energy_with_spin_orbit_eV_per_atom": 0.006, "band_gap_with_spin_orbit_eV": 0.0, "states_at_fermi_level_with_spin_orbit_per_eV_per_atom": 0.39, "dimensions_of_bonding": 3, "is_polar": false, "nearest_neighbours_Å": {"W–Mo": 2.74}, "neighbours": {"W": "3 Mo (2 at 2.74 and 1 at 3.17 Å) and 11 W (6 at 2.74, 4 at 3.16 and 1 at 3.17 Å)", "Mo": "12 W (8 at 2.74 and 4 at 3.17 Å) and 2 Mo at 3.16 Å"}, "lowest_mixture_of_other_formulas": [{"formula": "W7Mo", "space_group": "R-3m", "share_of_atoms": 0.8, "formation_energy_eV_per_atom": -0.003, "structure_is_from": "Alexandria"}, {"formula": "WMo", "space_group": "Pm-3m", "share_of_atoms": 0.2, "formation_energy_eV_per_atom": -0.008, "structure_is_from": "OQMD"}], "energy_above_that_mixture_meV_per_atom": 3}, "structure": {"cell": {"a": 7.078, "c": 3.165}, "sites": [["W", "8h", 0.2002, 0.4003, 0], ["Mo", "2a", 0, 0, 0]], "relaxed_in": "r²SCAN", "before_relaxation": {"source": "a calculated one from the Alexandria database", "space_group": "I4/m", "cell": {"a": 7.117, "c": 3.178}, "sites": [["W", "8h", 0.2, 0.4, 0], ["Mo", "2a", 0, 0, 0]]}}, "notes_on_the_results": {"notes": ["The relaxed crystal is itself among the listed phases, one from Alexandria.", "No lower state came from starting with parallel or opposed spins."]}, "run_times": {"relaxation_and_ground_state": ["The learned potential PET-MAD, first guess at the structure, which DFT may not use (5 atoms): 11 s on 4 vCPUs (AMD EPYC).", "r²SCAN single point, 10 runs: from 3 s (5 atoms, 375 k-points, light settings) to 29 s (10 atoms, 192 k-points, spin-polarised, light settings) on 4 vCPUs, summing to 1.7 min.", "r²SCAN relaxation, 2 runs (5 atoms): 11 s (648 k-points, 6 steps) and 31 s (1,029 k-points, 5 steps) on 4 vCPUs (Intel Xeon).", "r²SCAN single point with band energies (5 atoms, 648 k-points, bands at 409 k-points): 10 s on 4 vCPUs (Intel Xeon 6975P-C).", "r²SCAN single point with density of states (5 atoms, 324 k-points, 2,592-point k-mesh for the density of states): 7 s on 4 vCPUs (AMD EPYC).", "r²SCAN+SOC single point with density of states (5 atoms, 324 k-points, 2,592-point k-mesh for the density of states): 46 s on 4 vCPUs (Intel Xeon 6975P-C).", "Together these used 14 vCPU-minutes."]}}